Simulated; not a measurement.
{"formula": "TaCr2", "space_group": "P6_3/mmc", "property": "electric field gradients and quadrupole couplings", "method": {"name": "r²SCAN", "program": "dft", "known_error": "In our tests on 74 crystals, 83 quadrupole couplings of various elements lay typically 10% from the measured ones, and within 25% four times in five, though small ones can be far off."}, "notes": ["The gradients are for atoms at rest. Vzz is the tensor's principal value of largest size. A coupling is the size of eQVzz/h, for the isotope's tabulated quadrupole moment Q (Stone, IAEA, INDC(NDS)-0833, 2021). A site's number counts its element's sites in the structure's order.", "Spin–orbit coupling is left out, which can move the gradients at and beside Ta. In our tests it moved some heavy elements' by next to nothing, and Bi's in Bi₂Se₃ by over half.", "The remaining notes are on the crystal's structure and ground state.", "A real form can lie above another if it is made at high pressure or temperature. DFT can also misrank two forms, as r²SCAN puts rutile above anatase, and hcp Co above bcc.", "r²SCAN puts the magnetic metals Cr, Fe and Co too low in energy beside many of their compounds, so one that has been made can seem unstable, most of all where that element is among its competing phases."], "caution": "Some of these results are doubtful; see the notes after them.", "values": {"sites": {"Ta": {"Vzz_1e21_V_per_m2": 1.98, "asymmetry": 0.0, "isotope": "181Ta", "quadrupole_coupling_size_MHz": 151, "highest_NQR_line_MHz": 32.5}, "Cr1": {"Vzz_1e21_V_per_m2": -3.66, "asymmetry": 0.0, "Vzz_axis": "along c", "isotope": "53Cr", "quadrupole_coupling_size_MHz": 13.3, "highest_NQR_line_MHz": 6.64}, "Cr2": {"Vzz_1e21_V_per_m2": 1.71, "asymmetry": 0.34, "Vzz_axis": "at right angles to c", "isotope": "53Cr", "quadrupole_coupling_size_MHz": 6.2, "highest_NQR_line_MHz": 3.16}}}, "structure": {"cell": {"a": 4.869, "c": 7.995}, "sites": [["Ta", "4f", "1/3", "2/3", 0.06], ["Cr", "2a", 0, 0, 0], ["Cr", "6h", 0.8302, 0.6604, 0.25]], "relaxed_in": "r²SCAN", "starting_structure": "a measured one from the Crystallography Open Database"}, "ground_state": {"method": "r²SCAN", "program": "dft", "energy_above_hull_meV_per_atom": 72, "magnetic_order": "none"}, "notes_on_the_results": {"notes": ["By Löwdin's projections, Cr1's d orbitals hold 5.24 electrons, and dxy + dx²−y² − (dxz + dyz)/2 − dz² is −0.09, with z along the axis of Vzz; Cr2's d orbitals hold 5.23 electrons, and dxy + dx²−y² − (dxz + dyz)/2 − dz² is +0.04, with z along the axis of Vzz. These counts move charge from anions to cations, so they compare only between sites with like neighbours, and to about 0.03 electron. A positive imbalance makes Vzz more positive, but uneven p orbitals, which aren't counted, often outweigh it.", "At Ta, a coarser mesh of k-points may change the gradient by up to a quarter, or by 0.04 × 10²¹ V/m² where it is small.", "The remaining notes are on the crystal's structure and ground state.", "Another structure of this formula, one from the Materials Project in space group Fd-3m, lies 12 meV per atom below the crystal."]}, "run_times": {"this_property": ["r²SCAN single point with electric field gradients (12 atoms, 1,352 k-points): 6 s on 16 vCPUs (AMD EPYC).", "r²SCAN single point with electric field gradients (12 atoms, 700 k-points): 12 s on 4 vCPUs (AMD EPYC).", "r²SCAN single point (12 atoms, 700 k-points): 19 s on 4 vCPUs (AMD EPYC).", "Together these used 3.7 vCPU-minutes."]}}